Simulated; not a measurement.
{"formula": "Na2BiAuCl6", "space_group": "P1", "property": "refractive index and optical absorption", "method": {"name": "r²SCAN+rVV10 by independent particles, moved to HSE06's gap, without excitons, local fields, phonons or spin–orbit coupling", "program": "dft", "known_error": "In our tests on 54 crystals with direct gaps over 1.2 eV, it missed the refractive index measured below the gap by 3% on average, while Abbe numbers were about a quarter too high, and absorption near the edge was often only half the measured."}, "notes": ["If p, d or f levels of Bi and Au form a band edge, spin–orbit coupling mixes them, which can brighten a weak or forbidden transition, though not one that parity forbids, and can shrink the spread between polarisations.", "The onsets share the error of HSE06's gap. In our tests on 56 compounds of Tl, Pb or Bi, HSE06 without spin–orbit coupling missed the measured gap by 0.5 eV on average, and was usually too wide.", "Coordinates of k are in the reciprocal axes of the conventional cell.", "The remaining notes are on the crystal's structure and ground state.", "Without spin–orbit coupling, the gap in r²SCAN+rVV10 of a compound of Pb, Bi or Po can be far wider than the real one, as it is in PbTe and Bi₂Te₃.", "With spin–orbit coupling a gap in r²SCAN+rVV10 is usually too narrow, so it needn't be nearer the real one than the gap without."], "caution": "Some of these results are doubtful; see the notes after them.", "structure": {"cell": {"a": 6.929, "b": 6.982, "c": 7.379, "alpha": 90.9, "beta": 115.04, "gamma": 120.85}, "sites": [["Na", "1a", 0, 0, 0], ["Na", "1a", 0.0547, 0.5031, 0.5533], ["Bi", "1a", 0.6501, 0.3057, 0.9512], ["Au", "1a", 0.6451, 0.8833, 0.2548], ["Cl", "1a", 0.1252, 0.4074, 0.2228], ["Cl", "1a", 0.1763, 0.224, 0.7461], ["Cl", "1a", 0.4974, 0.111, 0.2595], ["Cl", "1a", 0.5303, 0.9276, 0.7269], ["Cl", "1a", 0.8255, 0.5827, 0.7461], ["Cl", "1a", 0.8651, 0.7234, 0.261]], "relaxed_in": "r²SCAN+rVV10", "starting_structure": "a calculated one from the Alexandria database"}, "values": {"refractive_index_at_long_wavelengths": 1.9, "electronic_permittivity": 3.61, "refractive_index_at_589_nm": 1.96, "refractive_index_at_589_nm_by_polarisation": {"at 16° from c": 1.91, "at 64° from b": 1.94, "at 29° from a": 2.02}, "birefringence_at_long_wavelengths": 0.101, "birefringence_at_589_nm": 0.108, "abbe_number": 23, "onset_of_direct_absorption_at_1_per_μm_eV": 4.49, "onset_above_band_gap_eV": 0.2, "onset_of_direct_absorption_at_10_per_μm_eV": 4.86, "direct_absorption_at_589_nm_per_μm": 0, "efficiency_of_an_ideal_solar_cell_0.5_μm_thick_by_direct_absorption_percent": 0.0}, "ground_state": {"method": "r²SCAN+rVV10", "program": "dft", "energy_above_hull_meV_per_atom": 53, "magnetic_order": "none"}, "notes_on_the_results": {"notes": ["Every transition is moved up by 0.75 eV, which makes the least direct gap 4.40 eV, as in HSE06. The band gap in HSE06 is 4.30 eV, and without phonons nothing is absorbed between the two.", "The transition across r²SCAN+rVV10's least direct gap, at the zone-boundary point k = (0.5, 0, −0.5), is weak: its Kane energy 2|p|²/m is 0.23 eV, as a mean over polarisations. The first transition at that point whose mean Kane energy is 1 eV or more lies 1.79 eV higher.", "Some polarisation reaches 1 per μm at 4.43 eV, and at 4.55 eV all of them do, a spread of 0.13 eV. The first polarisation lies at 18° from c and the last at 22° from b, 74° apart.", "Up to 11 eV, the mean ε₂, smoothed by 0.1 eV, has peaks of 4.4 at 5.1 eV, 4.6 at 6.2 eV and 5.3 at 7.4 eV.", "Spin–orbit coupling, which is left out, narrows the least direct gap by 1.10 eV, and may move the onsets by as much."]}, "run_times": {"this_property": ["HSE06 single point with band energies (10 atoms, 3×3×3 k-mesh, bands at 8 k-points): 29 s on 16 vCPUs (Intel Xeon).", "r²SCAN+rVV10 single point with independent-particle optics (10 atoms, 4×4×4 k-mesh, 95 bands, k·p interpolation between the k-points): 2.0 min on 4 vCPUs (Intel Xeon).", "r²SCAN+rVV10 single point with independent-particle optics (10 atoms, 4×4×4 k-mesh, 1 k-point for the optics, 24 empty bands): 97 s on 4 vCPUs (Intel Xeon).", "Together these used 22 vCPU-minutes."]}}